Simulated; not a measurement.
{"molecule": "CH2FCH2F", "what": "The cross section and rate for the ionisation of 1,2-difluoroethane by electrons, with its polarisability, in the gas", "formula": "C2H4F2", "smiles": "FCCF", "about": "Each species is calculated as one molecule in vacuum, in its lowest form found. Molecules are chosen to fill series, and some have never been made.", "series": ["The ions of fluoroethanes, in the gas"], "method": {"structure": "The lowest form found of the neutral, a singlet, from starts that the learned potential OrbMol-v2 proposed. It was relaxed in ωB97X-D3(BJ), in PySCF.", "cross_section": "The binary-encounter-Bethe (BEB) model of Kim and Rudd (Phys. Rev. A 50, 3954), a formula with no fitted constant, on the binding and kinetic energies of Hartree–Fock orbitals from PySCF 2.15.1. Those are in def2-TZVP. The level with the largest share (96%) of the orbital that ωB97X-D3(BJ)'s ion lacks is moved to ωB97M-V's vertical ionisation energy, as is any that lies above that, and the others keep Hartree–Fock's energies, which are often too deep. The rates depend strongly on those levels, so they're rougher than the peak. It's the total over all the ions that a collision gives, but leaves out excitation followed by autoionisation. Orbitals of like energies are listed together.", "on_G₀W₀'s_levels": "The same sum, on ωB97X-D3(BJ)'s orbitals in that basis, with their binding energies from PySCF's G₀W₀ (density-fitted, by analytic continuation), and with no level moved. Each estimates a band of the photoelectron spectrum, without spin–orbit coupling, though beyond about 20 eV a real band often breaks up into satellites. Levels that DFT puts deeper than 40 eV only keep DFT's energies, and are marked so. A level's make-up is Löwdin's, in the free atoms' orbitals.", "dipole_and_polarisability": "ωB97M-V without its VV10 term, in PySCF, with all electrons in x2c-TZVPPall and diffuse functions. The polarisability is the electronic part alone, from the dipole in small static fields."}, "checks_against_measurements": ["On 13 measured peak cross sections of main-group molecules (etchants, CO2 and halides of Si, Ga, Ge and Sn), BEB on Hartree–Fock's levels is off by a mean of 1.54 Å² (20.6%), and it misses the limits that were set beforehand (20% in values, 50% in their differences, and 85% of those with the right sign). Its mean signed error is -9.8%, and its largest is 3.71 Å². Its differences between related molecules are 38% off, and 10 of the 11 that are clearly not zero have the right sign. On those 13, BEB on G₀W₀'s levels is off by 22.7%, and misses the limits too. On 7 more (alcohols, oxides of nitrogen and C2H2), which are too few to judge, the two are off by 12.5% and 20.6%, or 16.1% and 19.5% with a rough value for SiMe4.", "The rates, and the cross sections away from the peak, aren't checked.", "On 240 measured photoelectron bands up to 20 eV, of 50 small closed-shell molecules with no metal (matched in order), G₀W₀ is off by a mean of 0.24 eV (1.6%) and at most 1.0 eV, which passes the limit of 3% that was set beforehand. On 58 measured first bands of closed shells, many with heavy atoms, G₀W₀ is off by a mean of 0.15 eV (1.3%) and at most 0.5 eV, which passes the limit of 3% that was set beforehand. Radicals' aren't checked.", "On 16 measured polarisabilities (of hydrides, halides, three metallocenes and OsO4), ωB97M-V is off by a mean of 0.31 Å³ (3.6%), which passes the limit of 6% that was set beforehand, as do its trends. Its mean signed error is -2.2%, and its largest is 0.93 Å³. Its differences between related molecules are 11% off, and 23 of the 23 that are clearly not zero have the right sign."], "vertical_ionisation_energy_eV": {"ωB97M-V": 12.35, "PBE0-D3(BJ)": 12.13, "r²SCAN-D4": 11.8, "B2GP-PLYP-D3(BJ)": 12.44, "CCSD(T)": 12.69}, "Hartree–Fock_orbitals_[binding_eV,kinetic_eV,electrons]": [[14.0, 57.5, 2, "moved to the ionisation energy"], [14.5, 51.0, 2], [14.8, 58.2, 2], [16.9, 77.9, 2], [18.3, 72.6, 4], [19.2, 68.6, 2], [19.9, 54.6, 4], [24.0, 51.9, 2], [28.5, 47.9, 2], [43.4, 100.2, 4], [308.1, 436.1, 4], [715.2, 1013.4, 4]], "BEB_cross_section_Å²": {"15 eV": 0.176, "20 eV": 0.97, "30 eV": 3.03, "50 eV": 5.3, "70 eV": 6.18, "100 eV": 6.5, "200 eV": 5.75, "500 eV": 3.68, "1000 eV": 2.31}, "its_peak": {"eV": 102, "Å²": 6.5}, "BEB_rate_coefficient_for_Maxwellian_electrons_m³_per_s": {"kT = 2 eV": {"value": 2.9e-17, "with_the_methods'_highest_and_lowest_ionisation_energies": [2.6e-17, 3.6e-17]}, "kT = 3 eV": {"value": 3.9e-16, "with_the_methods'_highest_and_lowest_ionisation_energies": [3.6e-16, 4.4e-16]}, "kT = 5 eV": {"value": 3.9e-15, "with_the_methods'_highest_and_lowest_ionisation_energies": [3.7e-15, 4.1e-15]}, "kT = 10 eV": {"value": 2.9e-14, "with_the_methods'_highest_and_lowest_ionisation_energies": [2.8e-14, 3e-14]}}, "on_G₀W₀'s_levels": {"G₀W₀_levels_[binding_eV,kinetic_eV,electrons,make-up]": [[12.8, 69.4, 2, "55% F 2p, 29% C 2p"], [13.4, 61.1, 2, "50% F 2p, 27% H 1s"], [13.5, 71.1, 2, "65% F 2p"], [15.0, 85.0, 2, "91% F 2p"], [16.6, 62.9, 4, "57% F 2p, 26% C 2p"], [17.5, 64.9, 2, "59% F 2p, 37% C 2p"], [18.3, 47.8, 2, "43% C 2p, 37% F 2p"], [18.3, 51.7, 2, "42% F 2p, 37% C 2p"], [21.8, 52.6, 2, "29% C 2s, 24% H 1s"], [25.4, 50.0, 2, "49% C 2s"], [37.5, 99.5, 4, "79% F 2s"], [281.9, 435.6, 4, "99% C 1s", "DFT's"], [673.5, 1012.8, 4, "100% F 1s", "DFT's"]], "BEB_cross_section_Å²": {"15 eV": 0.225, "20 eV": 1.3, "30 eV": 3.64, "50 eV": 6.09, "70 eV": 7.0, "100 eV": 7.3, "200 eV": 6.4, "500 eV": 4.07, "1000 eV": 2.55}, "its_peak": {"eV": 99, "Å²": 7.3}, "BEB_rate_coefficient_for_Maxwellian_electrons_m³_per_s": {"kT = 2 eV": 3.5e-17, "kT = 3 eV": 4.8e-16, "kT = 5 eV": 4.8e-15, "kT = 10 eV": 3.5e-14}, "agreement": "Its first level, at 12.79 eV, is 4% above ωB97M-V's vertical ionisation energy. Its peak is 12% above that on Hartree–Fock's levels, and its rate at kT = 3 eV is 24% above theirs."}, "in_ωB97M-V": {"dipole_moment_D": 2.73, "mean_polarisability_Å³": 4.42}, "atoms_in_ωB97X-D3(BJ)_Å": "F 0.000 0.000 0.000; C -0.639 -0.577 -1.087; C -2.127 -0.614 -0.867; F -2.664 0.662 -0.956; H -0.259 -1.598 -1.204; H -0.396 0.013 -1.975; H -2.361 -1.012 0.125; H -2.598 -1.235 -1.636", "run_times": ["ωB97X-D3(BJ) relaxations of a neutral species, with its vibrations, and its single points in four functionals and with spin–orbit coupling, and its ions at that structure, its Hartree–Fock orbitals and its dipole in small fields, in PySCF (8 atoms): 294 s on 4 vCPUs (AMD EPYC).", "ωB97X-D3(BJ) single points of a neutral and its cation, with the neutral's Hartree–Fock orbitals and G0W0 levels, in PySCF (8 atoms): 18 s on 4 vCPUs (AMD EPYC)."]}